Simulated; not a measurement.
{"formula": "La2Mg3Ni2In", "space_group": "Cm", "property": "orbital make-up of the electronic states", "method": {"name": "r²SCAN, with Löwdin's projections of the states", "program": "our DFT code", "known_error": "In our tests on 61 crystals, our DFT code and VASP agreed within 0.05 eV on a centre and 1 point on a share nine times in ten, but another choice of orbitals often changes a share by 10 to 60% of itself, and typically moves a centre by 0.1 eV, or by 0.3 for an early metal's d and 0.7 for a metal's p."}, "notes": ["Our DFT code projects the states on free atoms' orbitals, made orthogonal by Löwdin's method, and our own script averages over energy, so counts and shares are approximate.", "A shell's centre is the mean energy of the middle 80% of its filled states, over all its element's atoms, and its marks are the means around their 10% and 90% points. Its count includes its share of the bonds, so a formally empty shell has one too.", "Energies are from the Fermi level, and states are counted down to −12 eV, or −17 for La 5d, In 5s and In 5p. A shell may have gaps between its marks, so its centre is a mean and needn't be a level. Weight in a distant band can pull a mark far out, and the centre too.", "Densities of states are of both spins, and are converged to about 5%, except beside narrow peaks and in dips. Those at the Fermi level are averaged over about 0.1 eV, so beside a steep edge they take in its tail.", "The rest of the states lies in shells that aren't named, such as most elements' outer s, or in no orbital, as between the atoms. Most metals' empty p shells aren't projected on, so their neighbours' counts and shares take in part of that weight.", "The d shell of La is wide enough to take in part of the neighbours' states, so its weight in the filled states and at the Fermi level can be too high.", "The f shell of La is empty in the free atom, so its count is mixed in from other states, and its weight in the filled states and at the Fermi level depends much on the projection.", "These states are calculated without spin–orbit coupling, which would split In 5p."], "values": {"filled_shells": {"La 5d": {"electrons_per_atom": 2.7, "centre_eV": -1.92, "lower_mark_eV": -4.2, "upper_mark_eV": -0.3}, "La 4f": {"electrons_per_atom": 0.2, "centre_eV": -1.33, "lower_mark_eV": -2.5, "upper_mark_eV": -0.3}, "Ni 3d": {"electrons_per_atom": 9.0, "centre_eV": -1.76, "lower_mark_eV": -2.3, "upper_mark_eV": -1.0}, "In 5s": {"electrons_per_atom": 1.3, "centre_eV": -5.87, "lower_mark_eV": -7.0, "upper_mark_eV": -2.6}, "In 5p": {"electrons_per_atom": 2.7, "centre_eV": -2.16, "lower_mark_eV": -4.2, "upper_mark_eV": -0.4}}, "states_at_the_fermi_level_per_eV_per_atom": 0.43, "mean_states_per_eV_per_atom_in_ranges_from_the_fermi_level": {"−1.5 to 0 eV": 0.84, "−0.3 to 0 eV": 0.51, "0 to 0.3 eV": 0.4, "0 to 1.5 eV": 0.58}, "shares_at_the_fermi_level_percent": {"La 5d": 40, "Ni 3d": 18, "In 5p": 13, "La 4f": 4, "In 5s": 1, "the rest": 24}, "states_at_the_fermi_level_per_eV_per_atom_of_its_element": {"La 5d": 0.68, "La 4f": 0.069, "Ni 3d": 0.3, "In 5s": 0.022, "In 5p": 0.45}}, "structure": {"cell": {"a": 9.91, "b": 4.484, "c": 7.981, "beta": 90.03}, "sites": [["La", "2a", 0, 0, 0], ["La", "2a", 0.0997, 0, 0.4988], ["Mg", "2a", 0.3891, 0, 0.6936], ["Mg", "2a", 0.3904, 0, 0.3008], ["Mg", "2a", 0.7092, 0, 0.193], ["Ni", "2a", 0.2604, 0, 0.9948], ["Ni", "2a", 0.836, 0, 0.5002], ["In", "2a", 0.7036, 0, 0.7999]], "relaxed_in": "r²SCAN", "starting_structure": "a calculated one from the Open Quantum Materials Database"}, "ground_state": {"method": "r²SCAN", "program": "our DFT code", "energy_above_hull_meV_per_atom": 10, "magnetic_order": "none"}, "notes_on_the_results": {"notes": ["Within 1.5 eV of the Fermi level the density of states, per eV and atom and averaged over about 0.1 eV, is highest (2.19) at the lower end of that range. Within 1.5 eV of the Fermi level it is lowest (0.39) at +0.15 eV."]}, "run_times": {"this_property": ["Our DFT code, r²SCAN single point with density of states (8 atoms, 405 k-points, 2,304-point k-mesh for the density of states): 73 s on 16 vCPUs (AMD EPYC)."]}}